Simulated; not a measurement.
{"formula": "Ni5SbSe2", "space_group": "I4/mmm", "property": "optical response and colour of a metal", "method": {"name": "r²SCAN+rVV10", "program": "dft", "known_error": "In our tests on 21 metals, its reflectance near 633 nm missed the measured one by 4 percentage points in the median, but by 19 to 28 in copper, TiN and AuAl₂, and in an earlier test by 38 in VN."}, "notes": ["The spectrum is that of independent particles, without local fields or spin–orbit coupling. The free electrons' damping isn't calculated, but taken as 0.1 eV. The transitions between bands are smeared by 0.1 eV, and their lifetimes, which would smooth peaks and dips, are left out.", "A reflectance is a flat surface's at normal incidence, and the colour is that of its mirror reflection in daylight. They and ε are means over polarisations. The film is free-standing and has that mean ε, and the sunlight is AM1.5G. The sphere is far smaller than the wavelength, and a value for a range is a mean over photon energy.", "Local fields would change ε most for light polarised perpendicular to its layers.", "The lowest plasmon is taken as the first energy at which ε₁ rises through zero with an ε₂ under 2, or under 5 if that zero is sharp. The strongest peak of energy loss can lie far higher. Over 8 eV ε₁ often grazes zero, so the plasmon can be many eV wide, and another zero could have counted. Its energy hasn't been tested against measurement."], "structure": {"cell": {"a": 3.705, "c": 17.75}, "sites": [["Ni", "2a", 0, 0, 0], ["Ni", "8g", 0, 0.5, 0.1013], ["Sb", "2b", 0, 0, 0.5], ["Se", "4e", 0, 0, 0.1799]], "relaxed_in": "r²SCAN+rVV10", "starting_structure": "a calculated one from the Alexandria database"}, "values": {"unscreened_plasma_energy_of_free_electrons_eV": 3.56, "least_unscreened_plasma_energy_over_polarisations_eV": 1.4, "polarisation_of_plasmon_and_onset": "across c", "lowest_plasmon_eV": 18.5, "interband_onset_eV": null, "reflectance_percent": {"450 nm": 45, "550 nm": 61, "633 nm": 61, "650 nm": 60}, "permittivity_at_633_nm": {"ε1": -6.6, "ε2": 19}, "interband_ε2": {"0.5 eV": 30, "0.75 eV": 32, "1 eV": 29, "1.25 eV": 26, "1.5 eV": 27, "2 eV": 18, "3 eV": 4.9, "5 eV": 8.4}, "plasmonic_quality_−ε1/ε2_at_633_nm": 0.35, "colour_CIELAB": {"L*": 82, "a*": -4, "b*": 13, "C*": 14}, "sunlight_absorbed_by_an_opaque_piece_percent": 42, "daylight_through_a_10_nm_film_percent": 31, "width_of_hyperbolic_range_eV": 0.0, "absorption_of_a_small_sphere_in_water_um2_per_um3": {"400 to 700 nm": 27, "700 to 1350 nm": 4.8}, "mean_interband_ε2_from_800_to_2500_nm": 28}, "ground_state": {"method": "r²SCAN+rVV10", "program": "dft", "energy_above_hull_meV_per_atom": 0, "magnetic_order": "none"}, "notes_on_the_results": {"notes": ["The free electrons' plasma energy is 3.56 eV (4.2 across c and 1.4 along c). The plasmon is given for light polarised across c, where the crystal conducts best. That polarisation's ε₁ first rises through zero at 3.30 eV, but with an ε₂ of 5.2 that is too damped to count as a plasmon. The lowest zero that is sharp, or has little loss, is the plasmon at 18.50 eV.", "Up to 8 eV, the mean ε₂ of the transitions between bands has local peaks of 6.2 at 3.5 eV and 8.5 at 4.9 eV. For light polarised across c, the ε₂ of the transitions between bands is already over 1 at 0.3 eV, the lowest energy that is looked at, so no onset is given. A clear window, in which it stays under 1 just above the plasmon, is looked for only where the plasmon lies under 5 eV.", "Between 0.5 and 5 eV, a small sphere of it in water absorbs with its most prominent peak at 3.08 eV, where its cross-section for each volume is 49 μm² per μm³ and ε is −2.2 + 4.8i for the polarisation that absorbs most. The sphere's plasmon needs ε₁ near −3.5 and a small ε₂.", "From 0.3 eV, the lowest energy that is looked at, to 1.64 eV, ε₁ is negative for one polarisation and positive for another, and that is the widest of several such stretches. But to count as hyperbolic it has to be larger in size than ε₂ in both, and no such range is 0.05 eV wide. Within that stretch it comes nearest at 0.55 eV, where ε is −32 + 44i across c and 12 + 17i along c."]}, "run_times": {"this_property": ["r²SCAN+rVV10 single point with independent-particle optics (8 atoms, 576 k-points, 135 bands, k·p interpolation between the k-points): 83 s on 4 vCPUs (AMD EPYC)."]}}